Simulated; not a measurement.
{"step": "Ir(Cp)* → Ir(cyclo[CCHCHCHCH])* + H*", "abbreviations": {"Cp": "cyclopentadienyl, C5H5"}, "face": "IrSi(011)", "about": "Part of a network of reactions for the thermal atomic layer deposition of IrSi on itself. The slab was cut from the crystal at rev-vdW-DF2's lattice (a = 5.556, b = 3.295, c = 6.265 Å), and is 7.4 Å thick, with its lowest 50% of atoms held and Si outermost. In rev-vdW-DF2 it had the lowest surface energy, by only 1 to 3%, of 38 endings of 9 low-index faces that aren't polar, each in its smallest cell, at chemical potentials midway between those of the film's equilibria with its two neighbouring solids. In rev-vdW-DF2's tests of this slab with Cl, CO and an adatom, a finer k-mesh than the energies' moved an energy of adsorption by up to 0.03 eV (1.6%), and more held layers by 0.07 eV (4.1%), where the percentages are of those energies' mean size.", "method": "Plane-wave PAW DFT in our DFT code. rev-vdW-DF2 made the structures and vibrations, from starts that learned potentials proposed, and r²SCAN+rVV10, optB88-vdW and RPBE are single points on those structures. optB88-vdW is close kin to rev-vdW-DF2, so their agreement shows little, and RPBE has no dispersion, so it binds large fragments too weakly. A star marks what is adsorbed. Each fragment is alone in its cell on a clean face, where a film that grows is crowded and rough. Energies are electronic, with no zero-point energy unless they say so. The slab is Ir48Si48, with its lowest 48 atoms held, in a cell of 1.57 nm² by 25 Å, with a dipole correction. Its k-mesh is 2×2 shifted for structures and 2×2 shifted for energies, which are extrapolated from a Gaussian smearing of 0.2 eV. Each energy had a search for lower electronic states. rev-vdW-DF2's also tested for a magnet, and the other methods have spin only where it found one. Wavenumbers are with the slab held still, so by the reduced mass the stretch of a bond to one of its atoms is too low, by up to about half where that atom is much the lighter. Reactants and products are each at their lowest found, and apart, from runs that aren't among those timed here. Atoms count as bonded within 1.22 times the sum of their covalent radii plus 0.1 Å, and hollows of different stacking aren't told apart.", "search": "The learned potential PET-MAD began 18 scans and 40 guesses with the bonds half made, and refined the lowest, which it also tried at 24 other places. Another learned potential climbed from 32 copies of the lowest tops. DFT tried 4 of the lowest paths, and a lower one may exist. Moves between sites and conformers are taken to be faster than the step. One calculator jumped between all these structures, which is the likely cause of any warning on its trajectory's energy.", "known_errors": ["Against 15 barriers of small molecules on Ru, Rh, Ir and NiAl, derived from measurements (three are those of functionals that match molecular beams, one of them RPBE), the mean absolute error was 0.41 eV (46% of the mean size) in rev-vdW-DF2, 0.50 (55%) in r²SCAN+rVV10, 0.35 (39%) in optB88-vdW and 0.16 (18%) in RPBE. On average rev-vdW-DF2 put the 7 from the gas 0.56 eV (77%) too low, the 5 splittings on the surface 0.29 eV (31%) too low and the 3 recombinations 0.28 eV (22%) too high. In rev-vdW-DF2, 29 differences between them of over 0.2 eV (0.87 on average) were 58% off, and 86% had the right sign. So rev-vdW-DF2 missed our pass mark (0.2 eV and 25%, with differences under 50% off and 85% right in sign). RPBE met it. Trends between faces are barely tested. No measured case had a halogen, a precursor or a large ligand, or was on Mo or a silicide.", "In all 26 whole reactions that were checked against tabulated enthalpies (of metal halides, carbonyls and RuO₄), all four methods put the way from the gaseous precursor to the film too far uphill, by a mean 1.6 to 1.9 eV a molecule (47% to 57% of the mean size). Their spread doesn't show this error, and how it's shared among the steps is unknown.", "A random 162 steps were searched again on PET-MAD alone, about three times as hard and from another seed. In rev-vdW-DF2 its top was over 0.1 eV lower (about 14% of a typical barrier) in 24, and that much higher in 11. Only 10 of the lower ones were converged saddles that lead to the products, and those were at most 0.5 eV lower.", "As a test of the program alone, VASP made r²SCAN+rVV10 single points on the same structures for 1099 steps of smaller fragments without spin. Its barriers differed from our DFT code's by a mean 0.004 eV (0.6% of their mean size), and by at most 0.03."], "outcome": "The top is a saddle that was converged on DFT's forces, with a negative curvature along its mode. DFT relaxations from its two sides gave the structures before and after it. Those could stop at 0.05 eV/Å, so either may be a shelf and no true minimum.", "top_above_the_reactants_eV": {"rev-vdW-DF2": 1.57, "r²SCAN+rVV10": 1.74, "optB88-vdW": 1.59, "RPBE": 1.93, "range": "0.36 eV, 21% of their mean size (0.17 eV without RPBE)"}, "reaction_energy_eV": {"rev-vdW-DF2": 0.48, "r²SCAN+rVV10": 0.53, "optB88-vdW": 0.52, "RPBE": 0.98, "range": "0.50 eV, 80% of their mean size (0.05 eV without RPBE)", "signs": "agree"}, "rates": {"about": "By transition-state theory, at kT/h over the highest in free energy of the top and the two sides, with no tunnelling, diffusion or count of equivalent paths. Where two fragments meet, a constant is per site, and is to be multiplied by both coverages. The adsorbate's atoms vibrate harmonically on a rigid slab, with imaginary modes and those under 50 cm⁻¹ raised to that, which understates the entropy of what is loosely bound.", "°C": [200, 300, 400], "forward": {"rev-vdW-DF2_zero_point_change_to_the_top_eV": -0.16, "rev-vdW-DF2_prefactor_over_the_top_at_300_°C_per_s": "8.6e+11", "log10_rate_constant_per_s": {"rev-vdW-DF2": [-3.1, -0.4, 1.5], "r²SCAN+rVV10": [-5.0, -2.0, 0.1], "optB88-vdW": [-3.3, -0.6, 1.3], "RPBE": [-7.0, -3.6, -1.3], "range": [3.9, 3.2, 2.8], "range_without_RPBE": [1.9, 1.6, 1.4]}}, "backward": {"rev-vdW-DF2_zero_point_change_to_the_top_eV": -0.04, "rev-vdW-DF2_prefactor_over_the_top_at_300_°C_per_s": "6.5e+12", "log10_rate_constant_per_s": {"rev-vdW-DF2": [1.6, 3.6, 5.0], "r²SCAN+rVV10": [0.3, 2.5, 4.1], "optB88-vdW": [1.9, 3.8, 5.2], "RPBE": [3.1, 4.8, 6.0], "range": [2.8, 2.3, 1.9], "range_without_RPBE": [1.6, 1.3, 1.1]}}}, "in_rev-vdW-DF2": {"apart": {"Ir(Cp)*": "Ir to 2 Ir and 2 Si", "Ir(cyclo[CCHCHCHCH])*": "Ir to 4 Ir and 2 Si; C to 1 Si", "H*": "H to 1 Ir"}, "along_the_path": {"before": {"eV_against_the_top_on_the_structures_mesh": -1.58, "parting_C4–H5_Å": 1.09, "bonded": "Ir to 2 Ir and 2 Si"}, "top": {"eV_against_the_top_on_the_structures_mesh": 0.0, "parting_C4–H5_Å": 1.49, "bonded": "Ir to 2 Ir and 2 Si; C to 1 Ir; H to 1 Ir"}, "after": {"eV_against_the_top_on_the_structures_mesh": -0.3, "parting_C4–H5_Å": 2.26, "bonded": "Ir to 2 Ir and 2 Si; C to 1 Ir; H to 1 Ir"}}, "at_the_top": {"bonds_to_the_slab_Å": {"Ir1–Si(s)": [2.35, 2.37], "Ir1–Ir(s)": [2.63, 2.96], "C4–Ir(s)": [2.17], "H5–Ir(s)": [1.67]}, "own_bonds_Å": {"Ir1–C2": 2.19, "Ir1–C4": 2.23, "C2–C4": 1.46, "Ir1–C6": 2.28, "C4–C6": 1.45, "Ir1–C8": 2.27, "C6–C8": 1.44, "Ir1–C10": 2.22, "C2–C10": 1.44, "C8–C10": 1.43}, "bader_charge_e": -0.55, "bader_charges_e": {"Ir1": -0.37, "C2": -0.1, "C4": -0.18, "C6": -0.09, "C8": -0.08, "C10": -0.09}, "work_function_eV": {"clean": 4.95, "with_it": 4.37}, "d_band_centre_of_the_bonded_atoms_when_clean_eV": -2.12, "largest_move_of_a_slab_atom_Å": 0.53, "wavenumbers_cm-1": "679i 80 93 120 145 208 215 306 334 389 517 550 591 785 793 808 819 858 876 983 999 1036 1078 1163 1258 1298 1348 1377 1846 3117 3118 3147 3158", "structure_Å": "Ir1 0.00 0.00 1.40; C2 1.93 -0.16 2.41; H3 2.77 0.49 2.17; C4 1.67 -1.44 1.75; H5 2.78 -2.41 1.55; C6 0.50 -1.98 2.42; H7 0.05 -2.95 2.19; C8 0.03 -1.05 3.41; H9 -0.83 -1.19 4.06; C10 0.93 0.07 3.42; H11 0.88 0.92 4.09; Ir(s) 0.57 -0.23 -1.16; Ir(s) -2.01 0.81 -0.62; Si(s) -0.07 2.03 0.23; Si(s) -1.35 -1.41 0.06; Ir(s) 2.65 -2.05 -0.08"}}, "run_times": ["a search for a fragment's poses with the learned potential PET-MAD (107 atoms): 253 s on 16 vCPUs (AMD EPYC).", "a search for a step's saddles with the learned potential PET-MAD (107 atoms): 892 s on 16 vCPUs (AMD EPYC).", "rev-vdW-DF2 search for a saddle and its ends in our DFT code, with the learned potential PET-MAD choosing the steps, 2 runs (107 atoms): 934 to 1,457 s each on 16 vCPUs (Intel Xeon).", "rev-vdW-DF2 relaxation of a slab in our DFT code (96 atoms): 55 s on 16 vCPUs (AMD EPYC).", "rev-vdW-DF2 single point on a slab in our DFT code, with a search for lower electronic states, 3 runs (96 to 107 atoms): 29 to 336 s each on 16 vCPUs (AMD EPYC).", "r²SCAN+rVV10 single point on a slab in our DFT code, with a search for lower electronic states, 2 runs (96 to 107 atoms): 116 to 339 s each on 16 vCPUs (AMD EPYC, Intel Xeon).", "optB88-vdW single point on a slab in our DFT code, with a search for lower electronic states, 2 runs (96 to 107 atoms): 31 to 68 s each on 16 vCPUs (AMD EPYC).", "RPBE single point on a slab in our DFT code, with a search for lower electronic states, 2 runs (96 to 107 atoms): 21 to 75 s each on 16 vCPUs (AMD EPYC, Intel Xeon).", "searches for saddles and their ends with a learned potential, and not DFT (107 atoms): 21 s on one shared H100.", "rev-vdW-DF2 force constants of an adsorbate by finite differences in our DFT code, 2 runs (107 atoms): 773 to 1,735 s each on 16 vCPUs (AMD EPYC, Intel Xeon)."]}